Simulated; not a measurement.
{"formula": "NbIr", "space_group": "P2_1/m", "property": "Bader charges", "method": {"name": "r²SCAN, with Bader's analysis of the density", "program": "our DFT code", "known_error": "In our tests on over 100 crystals, our DFT code's and VASP's mean charges of an element differed by 0.01 e in the median, and by about 0.3 e at most, in perchlorates, where our DFT code's match a calculation with all the electrons."}, "notes": ["A Bader charge is not an oxidation state: in a salt it's usually smaller, and in an alloy it also counts how the atoms share the space.", "Our own script averages the atoms' charges, and gives any maximum of the density on a bond between two like atoms of a non-metal or metalloid to those atoms.", "Electrons between the atoms, as in an electride, count as an atom's unless the density has a maximum there.", "The values leave out spin–orbit coupling."], "values": {"mean_charges_e": {"Nb": 1.3, "Ir": -1.3}, "mean_basin_volumes_Å3": {"Nb": 12.7, "Ir": 19.4}}, "structure": {"cell": {"a": 2.84, "b": 4.621, "c": 4.928, "beta": 96.28}, "sites": [["Nb", "2e", 0.0892, 0.25, 0.3117], ["Ir", "2e", 0.4769, 0.25, 0.8199]], "relaxed_in": "r²SCAN", "starting_structure": "a calculated one from the Alexandria database"}, "ground_state": {"method": "r²SCAN", "program": "our DFT code", "energy_above_hull_meV_per_atom": 0, "magnetic_order": "none"}, "run_times": {"this_property": ["Our DFT code, r²SCAN single point with Bader charges (4 atoms, 3,360 k-points): 17 s on 16 vCPUs (Intel Xeon)."]}}